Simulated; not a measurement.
{"material": "amorphous HfZnO₃ on Si", "family": "amorphous insulators on silicon, germanium and other cubic channels", "design": {"channel": "Si", "host": "Hf", "guest": "Zn", "share": 0.5, "nitrogen": 0}, "what": "one cell of amorphous HfZnO₃", "formula": "Hf23Zn23O69", "method": "Quenched from the melt with the learned potential PET-MAD, which also gave the vibrations, and relaxed with its cell in r²SCAN (our DFT code). The gap with vibrations is from one snapshot, so its difference from the gap at rest is noisy. A gap is at Γ. It passes over one filled level for every 20 anions, and up to as many empty ones that are spread over fewer than ten atoms. The optical permittivity is from r²SCAN in VASP.", "check_against_measurements": {"summary": "This method failed its check, against internal photoemission from one group on 12 channels and photoemission from seven groups on silicon. Between channels, a change in the insulator's conduction edge over the channel's valence edge was 0.68 eV off (root mean square), where 0.5 was allowed and predicting no change gives 0.70. A change of insulator was 0.69 eV off for electrons, against 0.64, and 0.87 for holes, against 0.92. Without silica, both were about twice as far off as predicting no change. Against internal photoemission, the conduction edges of insulators other than silica lay 0.5 eV too low on silicon, on average, and 0.5 eV too high on germanium. Barriers for holes were 0.7 eV too high on average, and Al₂O₃'s and HfO₂'s on silicon 0.9 to 2.3 eV too high. Nine of the alloy channels weren't compared, SiGe among them. The channel's gap, which the barrier for electrons subtracts, is unchecked, as are the density, the permittivity and the bonds.", "properties": {}}, "caveats": ["By our own rule, a cell is partly crystallised if its cations' strongest Bragg peak is over half a perfect crystal's. Glassy ones have 0.15 to 0.4 of it, and some lie between.", "The hybrid's gaps of these glasses can miss those of real films by about 2 eV either way. Silica's is 9.9 eV against a measured 8.9 (Afanas'ev and Stesmans, 2000)."], "quench_ps": 14.4, "partly_crystallised": false, "density_g_cm3": 7.798, "optical_permittivity_zz": 4.076, "gap_ev": {"r2scan": 3.339, "hse06": 4.501, "dielectric_dependent_pbe0": 5.195, "dielectric_dependent_pbe0_with_vibrations": 5.016}, "cations": {"Hf": {"anions_around": 6.261, "median_bond_angstrom": 2.108}, "Zn": {"anions_around": 4.174, "median_bond_angstrom": 1.994}}, "largest_force_left_ev_angstrom": 0.035, "structure_from_learned_potential": {"lattice_angstrom": [[11.271, 0.0, 0.0], [0.0, 11.271, 0.0], [0.0, 0.0, 11.271]], "sites_fractional": [["O", 0.4238, 0.9986, 0.9549], ["Zn", 0.4698, 0.3014, 0.7343], ["Zn", 0.2224, 0.8387, 0.28], ["O", 0.0671, 0.39, 0.8965], ["O", 0.7781, 0.4572, 0.4785], ["O", 0.1768, 0.2456, 0.6742], ["O", 0.8712, 0.0648, 0.2359], ["Hf", 0.3728, 0.4453, 0.2312], ["O", 0.0183, 0.6314, 0.4564], ["O", 0.0522, 0.3694, 0.4066], ["O", 0.3201, 0.5609, 0.0908], ["O", 0.1671, 0.6786, 0.2624], ["O", 0.176, 0.9413, 0.8675], ["O", 0.0598, 0.9436, 0.3298], ["O", 0.8489, 0.9273, 0.7367], ["Zn", 0.9149, 0.7799, 0.9912], ["Zn", 0.3943, 0.4775, 0.9639], ["O", 0.6809, 0.7219, 0.5249], ["O", 0.0867, 0.6644, 0.7636], ["Zn", 0.9178, 0.2995, 0.8464], ["Hf", 0.6185, 0.068, 0.5664], ["Hf", 0.0257, 0.9948, 0.1568], ["Zn", 0.2174, 0.7688, 0.8048], ["Zn", 0.798, 0.9663, 0.358], ["Hf", 0.8339, 0.2079, 0.1317], ["O", 0.817, 0.7278, 0.8478], ["Hf", 0.9012, 0.5243, 0.0935], ["Hf", 0.8304, 0.634, 0.4531], ["Hf", 0.1121, 0.2968, 0.046], ["O", 0.1175, 0.8398, 0.1057], ["O", 0.2461, 0.3109, 0.1631], ["O", 0.9697, 0.1317, 0.8045], ["O", 0.5598, 0.7444, 0.0164], ["O", 0.5981, 0.915, 0.6767], ["O", 0.5168, 0.3756, 0.3274], ["Hf", 0.1648, 0.6612, 0.0802], ["O", 0.3754, 0.3098, 0.5729], ["O", 0.0108, 0.6398, 0.9859], ["O", 0.2892, 0.9422, 0.3933], ["Zn", 0.5877, 0.9161, 0.0491], ["O", 0.1719, 0.4789, 0.6172], ["Hf", 0.9287, 0.5862, 0.7902], ["O", 0.2255, 0.1798, 0.4205], ["O", 0.6136, 0.6804, 0.7698], ["Hf", 0.5975, 0.2115, 0.3049], ["O", 0.0066, 0.1522, 0.0671], ["O", 0.9398, 0.3484, 0.1155], ["O", 0.8825, 0.2308, 0.5473], ["Zn", 0.7351, 0.7609, 0.2264], ["Hf", 0.8942, 0.0768, 0.6395], ["Hf", 0.6235, 0.3564, 0.0122], ["Hf", 0.7346, 0.7946, 0.6856], ["O", 0.285, 0.0033, 0.6651], ["O", 0.7963, 0.6873, 0.0876], ["O", 0.466, 0.3745, 0.0913], ["Zn", 0.0335, 0.7991, 0.4138], ["O", 0.9044, 0.5444, 0.2786], ["Hf", 0.2699, 0.9248, 0.0221], ["Zn", 0.664, 0.154, 0.8558], ["O", 0.6882, 0.6195, 0.3249], ["O", 0.783, 0.9882, 0.5289], ["Zn", 0.2741, 0.1633, 0.2549], ["Zn", 0.133, 0.6401, 0.5977], ["O", 0.4711, 0.555, 0.5438], ["O", 0.909, 0.9368, 0.0322], ["Zn", 0.8995, 0.312, 0.4032], ["Hf", 0.0843, 0.5239, 0.3221], ["O", 0.459, 0.0159, 0.5002], ["O", 0.6262, 0.244, 0.4951], ["O", 0.8769, 0.4186, 0.7227], ["O", 0.3631, 0.7276, 0.6963], ["O", 0.6687, 0.9958, 0.9217], ["Zn", 0.8455, 0.9945, 0.8901], ["O", 0.5932, 0.416, 0.6791], ["Hf", 0.7524, 0.3432, 0.6177], ["O", 0.1773, 0.7927, 0.5333], ["Zn", 0.1438, 0.034, 0.4533], ["O", 0.4434, 0.1236, 0.2609], ["O", 0.7768, 0.2843, 0.293], ["Zn", 0.7199, 0.4548, 0.2896], ["O", 0.7206, 0.4605, 0.1184], ["O", 0.8627, 0.658, 0.6362], ["O", 0.0614, 0.0368, 0.6036], ["Zn", 0.1879, 0.3992, 0.7701], ["O", 0.2788, 0.7487, 0.9668], ["Zn", 0.5095, 0.3839, 0.5035], ["O", 0.5652, 0.5048, 0.9128], ["O", 0.2571, 0.454, 0.3701], ["Hf", 0.5412, 0.6553, 0.4195], ["O", 0.3695, 0.8632, 0.1761], ["Zn", 0.5131, 0.9835, 0.8066], ["O", 0.2035, 0.0488, 0.1406], ["O", 0.4985, 0.1307, 0.7005], ["O", 0.3578, 0.4581, 0.8005], ["O", 0.2183, 0.1963, 0.9185], ["O", 0.522, 0.2502, 0.8978], ["Hf", 0.4707, 0.9545, 0.3211], ["Hf", 0.4755, 0.578, 0.7201], ["Zn", 0.3814, 0.1704, 0.9481], ["Hf", 0.3351, 0.8645, 0.5624], ["O", 0.4579, 0.8032, 0.4343], ["Hf", 0.681, 0.64, 0.9421], ["O", 0.855, 0.7972, 0.3583], ["O", 0.8229, 0.5137, 0.926], ["Zn", 0.4419, 0.7076, 0.1321], ["O", 0.6479, 0.2089, 0.1306], ["O", 0.0918, 0.4985, 0.1392], ["O", 0.6335, 0.0472, 0.3698], ["Zn", 0.3587, 0.1374, 0.5758], ["Hf", 0.1489, 0.0905, 0.7631], ["O", 0.4517, 0.6053, 0.2713], ["O", 0.7807, 0.2532, 0.9518], ["Hf", 0.2019, 0.3392, 0.512], ["O", 0.607, 0.876, 0.2179], ["O", 0.7326, 0.1693, 0.6998]]}, "structure_after_r2scan": {"lattice_angstrom": [[11.276, 0.061, -0.069], [0.061, 11.273, 0.026], [-0.069, 0.026, 11.246]], "sites_fractional": [["O", 0.4239, 0.0003, 0.9578], ["Zn", 0.4662, 0.3017, 0.732], ["Zn", 0.222, 0.836, 0.2809], ["O", 0.0651, 0.3923, 0.8958], ["O", 0.7782, 0.4555, 0.4779], ["O", 0.1837, 0.2433, 0.6749], ["O", 0.8702, 0.064, 0.2349], ["Hf", 0.3737, 0.447, 0.2309], ["O", 0.0208, 0.6309, 0.4566], ["O", 0.0536, 0.3682, 0.4036], ["O", 0.3179, 0.5584, 0.0893], ["O", 0.1693, 0.6764, 0.2611], ["O", 0.1786, 0.9413, 0.8675], ["O", 0.0594, 0.9417, 0.3303], ["O", 0.8504, 0.9265, 0.7381], ["Zn", 0.9118, 0.7828, 0.9888], ["Zn", 0.3913, 0.4752, 0.9623], ["O", 0.6837, 0.7203, 0.5235], ["O", 0.0899, 0.662, 0.7671], ["Zn", 0.9166, 0.2993, 0.8482], ["Hf", 0.6185, 0.0666, 0.5669], ["Hf", 0.0259, 0.9951, 0.1573], ["Zn", 0.22, 0.7681, 0.8054], ["Zn", 0.7985, 0.9653, 0.3574], ["Hf", 0.8337, 0.2093, 0.1323], ["O", 0.8169, 0.7269, 0.8469], ["Hf", 0.8987, 0.5263, 0.0951], ["Hf", 0.8327, 0.6318, 0.4523], ["Hf", 0.1105, 0.3009, 0.0483], ["O", 0.1182, 0.8401, 0.1063], ["O", 0.2466, 0.3121, 0.1643], ["O", 0.9714, 0.1321, 0.8037], ["O", 0.5585, 0.7462, 0.0129], ["O", 0.5978, 0.9131, 0.6772], ["O", 0.5229, 0.3791, 0.3256], ["Hf", 0.1635, 0.6617, 0.0789], ["O", 0.3779, 0.3103, 0.5689], ["O", 0.0077, 0.6403, 0.9859], ["O", 0.2892, 0.9402, 0.3936], ["Zn", 0.5878, 0.9179, 0.0477], ["O", 0.165, 0.4761, 0.6163], ["Hf", 0.9316, 0.5846, 0.793], ["O", 0.2253, 0.1779, 0.4236], ["O", 0.6157, 0.6793, 0.7664], ["Hf", 0.5983, 0.2095, 0.3042], ["O", 0.0081, 0.1555, 0.0729], ["O", 0.937, 0.3508, 0.1131], ["O", 0.8827, 0.2291, 0.5456], ["Zn", 0.7337, 0.7606, 0.2265], ["Hf", 0.895, 0.075, 0.6391], ["Hf", 0.6218, 0.3572, 0.0108], ["Hf", 0.7367, 0.7942, 0.6843], ["O", 0.2886, 0.0018, 0.6667], ["O", 0.7952, 0.6905, 0.0863], ["O", 0.4662, 0.3744, 0.0916], ["Zn", 0.033, 0.8005, 0.419], ["O", 0.9053, 0.5458, 0.2787], ["Hf", 0.2712, 0.9259, 0.0239], ["Zn", 0.6588, 0.1554, 0.8528], ["O", 0.688, 0.6192, 0.3239], ["O", 0.7827, 0.9852, 0.5301], ["Zn", 0.2722, 0.1635, 0.2564], ["Zn", 0.1333, 0.6404, 0.6003], ["O", 0.474, 0.5552, 0.5446], ["O", 0.9114, 0.9398, 0.0303], ["Zn", 0.8981, 0.3184, 0.4039], ["Hf", 0.0854, 0.5242, 0.3216], ["O", 0.459, 0.0168, 0.4999], ["O", 0.6263, 0.2417, 0.4935], ["O", 0.8766, 0.4178, 0.7228], ["O", 0.3652, 0.7264, 0.6972], ["O", 0.6674, 0.997, 0.9203], ["Zn", 0.843, 0.9992, 0.8893], ["O", 0.5948, 0.4124, 0.6796], ["Hf", 0.7538, 0.3412, 0.6178], ["O", 0.1784, 0.7933, 0.5357], ["Zn", 0.1436, 0.0325, 0.4534], ["O", 0.4426, 0.1254, 0.2619], ["O", 0.776, 0.2857, 0.2914], ["Zn", 0.7052, 0.4529, 0.2881], ["O", 0.7159, 0.4651, 0.116], ["O", 0.867, 0.6568, 0.6364], ["O", 0.0625, 0.0352, 0.6049], ["Zn", 0.1862, 0.3967, 0.77], ["O", 0.2799, 0.7492, 0.9701], ["Zn", 0.5126, 0.3846, 0.5037], ["O", 0.5615, 0.5076, 0.9094], ["O", 0.2594, 0.4533, 0.3703], ["Hf", 0.5428, 0.6555, 0.4207], ["O", 0.3695, 0.8624, 0.1781], ["Zn", 0.5104, 0.983, 0.8064], ["O", 0.2041, 0.0475, 0.1423], ["O", 0.5008, 0.1303, 0.7008], ["O", 0.3565, 0.4566, 0.7974], ["O", 0.2169, 0.1972, 0.9215], ["O", 0.5183, 0.2532, 0.897], ["Hf", 0.4701, 0.9541, 0.3206], ["Hf", 0.478, 0.5755, 0.7223], ["Zn", 0.3811, 0.1733, 0.9528], ["Hf", 0.3376, 0.8641, 0.5634], ["O", 0.4621, 0.8047, 0.437], ["Hf", 0.6801, 0.6411, 0.9401], ["O", 0.8552, 0.7959, 0.3598], ["O", 0.8213, 0.5134, 0.9255], ["Zn", 0.4435, 0.7084, 0.1297], ["O", 0.6472, 0.2098, 0.1296], ["O", 0.0909, 0.4978, 0.1387], ["O", 0.6335, 0.045, 0.3697], ["Zn", 0.3572, 0.137, 0.5745], ["Hf", 0.1499, 0.0903, 0.7636], ["O", 0.4509, 0.607, 0.2711], ["O", 0.7781, 0.2529, 0.951], ["Hf", 0.2033, 0.3394, 0.5111], ["O", 0.6052, 0.8766, 0.2171], ["O", 0.7344, 0.1675, 0.6995]]}, "run_times": ["r²SCAN and HSE06 on the channel's crystal in our DFT code (8 atoms): 26 s on 16 vCPUs (Intel Xeon).", "melt, quench and vibrations of the glass with PET-MAD, 6 runs (115 atoms): 2,592 to 3,859 s each on 4 vCPUs (AMD EPYC).", "r²SCAN relaxation of the glass in our DFT code, 6 runs (115 atoms): 152 to 586 s each on 16 vCPUs (AMD EPYC, Intel Xeon).", "levels of the glass in our DFT code, once with HSE06 and twice with dielectric-dependent PBE0, 6 runs (115 atoms): 566 to 1,072 s each on 16 vCPUs (AMD EPYC, Intel Xeon).", "melt and quench of the insulator on the channel with PET-MAD, 10 runs (229 atoms): 698 to 1,132 s each on 16 vCPUs (AMD EPYC, Intel Xeon).", "r²SCAN relaxation of the stack in our DFT code, 10 runs (229 atoms): 133 to 486 s each on 16 vCPUs (AMD EPYC, Intel Xeon)."]}